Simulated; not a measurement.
{"formula": "MnSc2SnO6", "space_group": "R3", "property": "magnetocrystalline anisotropy and orbital moments", "method": {"name": "r²SCAN with spin–orbit coupling, in the projected form, by second variation", "program": "dft", "known_error": "On insulators with first-row d³ or high-spin d⁵ ions in our tests, it missed the measured anisotropy by up to 0.35 meV per magnetic atom. On eight of those in the DFT code, second variation missed by up to 0.13 meV, which was half of that crystal's measured value, and gave the wrong sign for one with a tiny anisotropy. r²SCAN has no unique form for spins that can tilt. On 60 random magnets with small cells, in the DFT code but with older PAW data and coarser k-meshes, the spin–orbit part in its multicollinear form, which we trust less, differed from the projected form's by a median of 21%, and had the other sign for 6. In the projected form, second variation came within 10% of self-consistent runs for 56 of the 58 of those that had both."}, "notes": ["The anisotropy is for 0 K, and includes the dipolar energy.", "An element's sites are numbered as they come in the structure.", "The remaining notes are on the crystal's structure and ground state.", "In our tests on oxides of divalent Mn or Ni, the gap in r²SCAN with a U was mostly too narrow, by up to 1.8 eV.", "r²SCAN+U can choose the wrong magnetic order, or give one to a crystal that really has none."], "caution": "Some of these results are doubtful; see the notes after them.", "structure": {"cell": {"a": 5.352, "c": 14.373}, "sites": [["Mn", "3a", 0, 0, 0], ["Sc", "3a", 0, 0, 0.2164], ["Sc", "3a", 0, 0, 0.7188], ["Sn", "3a", 0, 0, 0.5111], ["O", "9b", 0.0044, 0.3122, 0.1152], ["O", "9b", 0.0486, 0.6811, 0.2781]], "relaxed_in": "r²SCAN+U (U = 1.7 eV on Mn)", "starting_structure": "a calculated one from the Alexandria database"}, "values": {"anisotropy_constant_MJ_per_m3": 0.022, "anisotropy_energy_meV_per_magnetic_atom": 0.016, "easy_axis": "[−0.01 1 −0.01]", "hard_axis": "[1 0.49 −0.31]", "direction_is_clear_of_the_known_error": false}, "ground_state": {"method": "r²SCAN+U", "program": "dft", "energy_above_hull_meV_per_atom": 35, "magnetic_order": "antiferromagnetic"}, "notes_on_the_results": {"notes": ["In the calculated order, spins are opposed in 2/3 of the Mn–Mn pairs at 5.35 Å and in 2/3 at 5.70 Å. The real crystal's pattern can be another.", "Spin–orbit coupling is added to the collinear state by second variation. In r²SCAN the spin moments within atomic spheres are Mn ±4.14, O2 ±0.03 μB. This calculation leaves out the U, so its moments and gap differ from the ground state's. Without spin–orbit coupling, and on a rough k-mesh, the gap is about 2.2 eV.", "The easiest direction comes out as [−0.01 1 −0.01]. Spins along [1 0.52 0.33] cost 0.0160 meV per magnetic atom more, and along [1 0.49 −0.31], the hardest, 0.0469. The barrier between the first two is K = 0.0216 MJ/m³. K is less than semilocal functionals usually miss by in an insulator, so which direction is easier isn't settled. The order has less symmetry than the crystal, and this is for the domain whose spins are reversed by the shortest step along [110] and kept by that along b.", "In meV per magnetic atom, the energy along [1 0.52 0.33] less that along [−0.01 1 −0.01] is made of +0.0061 from spin–orbit coupling in second variation and +0.0100 from the dipolar fields between the atoms (without a sample's shape). Half the change in each element's spin–orbit energy is Mn +0.0042, Sc +0.0012, Sn +0.0024, O −0.0015. That splits what two elements cause together equally between them, and would add up to the first part if second order were exact.", "Orbital moments projected on orthogonalised (Löwdin) atomic orbitals are all under 0.002 μB.", "The dipolar part is summed over the spin density of the run without spin–orbit coupling. It leaves out each atom's field on itself, taking an atom to be all the points that lie nearest to it. With touching spheres as the atoms, it would be +0.0059 meV per magnetic atom, in place of +0.0100.", "In its projected form, r²SCAN sees the spin density only along the direction that is being tested, so a tilt of the spins away from that direction has no exchange field.", "The finest k-mesh has 384 points, with a smearing of 0.05 eV. The directions are compared by their free energies at that smearing. The PAW data and the cutoff, of 594 eV, are the defaults of the DFT code."]}, "run_times": {"this_property": ["r²SCAN single point (20 atoms, 48 k-points, spin-polarised): 98 s on 4 vCPUs (Intel Xeon).", "NumPy and SciPy, dipolar sum over the spin density: 29 s on 4 vCPUs (Intel Xeon).", "r²SCAN single point with force-theorem magnetic anisotropy, continued from the converged state, 2 runs (20 atoms, 48 k-points, spin-polarised): 4.8 min and 22 min (384-point k-mesh for the non-self-consistent bands) on 4 vCPUs (Intel Xeon).", "Together these used 1.9 vCPU-hours."]}}